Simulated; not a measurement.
{"formula": "W10O29", "space_group": "P2/m", "property": "relaxed structure and ground state", "method": {"name": "r²SCAN", "program": "dft", "spin_orbit_shift_from": {"band gap": "r²SCAN+SOC", "formation energy": "r²SCAN+SOC"}, "in_general": "The crystal is relaxed with density functional theory in a plane-wave PAW code, using r²SCAN, a meta-GGA functional, with spin. DFT starts from a learned potential's guess (PET-MAD or PET-OMat) where that lies near the starting structure, and from the starting structure too where the guess goes far. A few collinear magnetic orders are tried wherever a moment survives, and the relaxation keeps the starting symmetry unless such an order lowers it. All this is at 0 K, for perfectly ordered crystals, without zero-point energy, spin–orbit coupling, a Hubbard U or long-range dispersion forces."}, "values": {"volume_Å3_per_atom": 13.82, "density_g_per_cm3": 7.1, "formation_energy_eV_per_atom": -2.309, "cohesive_energy_eV_per_atom": 6.46, "band_gap_eV": 0.0, "formation_energy_with_spin_orbit_eV_per_atom": -2.296, "band_gap_with_spin_orbit_eV": 0.0, "magnetic_order": "none"}, "structure": {"cell": {"a": 12.075, "b": 3.776, "c": 23.702, "beta": 94.38}, "sites": [["W", "2m", 0.0167, 0, 0.824], ["W", "2m", 0.1133, 0, 0.329], ["W", "2m", 0.1441, 0, 0.9739], ["W", "2m", 0.1767, 0, 0.6195], ["W", "2m", 0.2345, 0, 0.4856], ["W", "2m", 0.2728, 0, 0.1232], ["W", "2m", 0.308, 0, 0.7735], ["W", "2m", 0.3999, 0, 0.2755], ["W", "2m", 0.4351, 0, 0.9254], ["W", "2m", 0.4748, 0, 0.5683], ["O", "1a", 0, 0, 0], ["O", "1d", 0.5, 0, 0], ["O", "2m", 0.0359, 0, 0.6385], ["O", "2m", 0.0506, 0, 0.2591], ["O", "2m", 0.0827, 0, 0.8956], ["O", "2m", 0.1248, 0, 0.5321], ["O", "2m", 0.1254, 0, 0.1538], ["O", "2m", 0.1626, 0, 0.7909], ["O", "2m", 0.1706, 0, 0.4164], ["O", "2m", 0.2089, 0, 0.0507], ["O", "2m", 0.251, 0, 0.6869], ["O", "2m", 0.2582, 0, 0.3122], ["O", "2m", 0.2915, 0, 0.9486], ["O", "2m", 0.3209, 0, 0.5745], ["O", "2m", 0.3341, 0, 0.2061], ["O", "2m", 0.37, 0, 0.8449], ["O", "2m", 0.4013, 0, 0.4792], ["O", "2m", 0.4171, 0, 0.1029], ["O", "2m", 0.4558, 0, 0.7428], ["O", "2m", 0.4664, 0, 0.3621], ["O", "2n", 0.0193, 0.5, 0.818], ["O", "2n", 0.1127, 0.5, 0.3382], ["O", "2n", 0.1449, 0.5, 0.9733], ["O", "2n", 0.1805, 0.5, 0.6107], ["O", "2n", 0.2534, 0.5, 0.4886], ["O", "2n", 0.2703, 0.5, 0.1282], ["O", "2n", 0.3089, 0.5, 0.7661], ["O", "2n", 0.4009, 0.5, 0.2844], ["O", "2n", 0.4374, 0.5, 0.9226], ["O", "2n", 0.4737, 0.5, 0.562]], "relaxed_in": "r²SCAN", "starting_structure": "a measured one from the Crystallography Open Database", "before_relaxation": {"space_group": "P2/m", "cell": {"a": 12.1, "b": 3.78, "c": 23.4, "beta": 95}, "sites": [["W", "2m", 0.019, 0, 0.822], ["W", "2m", 0.11, 0, 0.331], ["W", "2m", 0.147, 0, 0.974], ["W", "2m", 0.178, 0, 0.618], ["W", "2m", 0.24, 0, 0.483], ["W", "2m", 0.273, 0, 0.128], ["W", "2m", 0.308, 0, 0.771], ["W", "2m", 0.403, 0, 0.28], ["W", "2m", 0.437, 0, 0.923], ["W", "2m", 0.47, 0, 0.568], ["O", "1a", 0, 0, 0], ["O", "1d", 0.5, 0, 0], ["O", "2m", 0.034, 0, 0.643], ["O", "2m", 0.046, 0, 0.255], ["O", "2m", 0.083, 0, 0.898], ["O", "2m", 0.105, 0, 0.525], ["O", "2m", 0.127, 0, 0.153], ["O", "2m", 0.163, 0, 0.796], ["O", "2m", 0.175, 0, 0.407], ["O", "2m", 0.21, 0, 0.051], ["O", "2m", 0.243, 0, 0.694], ["O", "2m", 0.257, 0, 0.306], ["O", "2m", 0.292, 0, 0.948], ["O", "2m", 0.313, 0, 0.578], ["O", "2m", 0.338, 0, 0.204], ["O", "2m", 0.372, 0, 0.847], ["O", "2m", 0.4, 0, 0.474], ["O", "2m", 0.418, 0, 0.103], ["O", "2m", 0.452, 0, 0.745], ["O", "2m", 0.467, 0, 0.356], ["O", "2n", 0.019, 0.5, 0.822], ["O", "2n", 0.11, 0.5, 0.331], ["O", "2n", 0.147, 0.5, 0.974], ["O", "2n", 0.178, 0.5, 0.618], ["O", "2n", 0.24, 0.5, 0.483], ["O", "2n", 0.273, 0.5, 0.128], ["O", "2n", 0.308, 0.5, 0.771], ["O", "2n", 0.403, 0.5, 0.28], ["O", "2n", 0.437, 0.5, 0.923], ["O", "2n", 0.47, 0.5, 0.568]]}}, "measured": ["Measured at an unlisted temperature: a = 12.100 Å, b = 3.780 Å, c = 23.400 Å and β = 95.00° (Arkiv foer Kemi 1, 513, 1949; COD 1538317). The relaxed volume is 1.1% larger. In the measured cell, the relaxed fractional coordinates put every atom within 0.28 Å of its measured place. One W atom's nearest neighbours in the measured crystal include O at 1.88 Å, and in the relaxed one those two lie 2.15 Å apart."], "notes_on_the_results": {"notes": ["Relaxed W₁₀O₂₉: space group P2/m, 78 atoms in the primitive cell, 13.82 Å³ per atom, 7.10 g/cm³", "Neighbours: W1, W2, W3, W4, W6, W7, W8 and W9 have 6 O at 1.77 to 2.15 Å [WO₆ octahedron, uneven bonds, angles 72 to 101°]. W5 and W10 have 6 O (5 at 1.74 to 2.03 and 1 at 2.23 to 2.28 Å) [WO₆ octahedron, uneven bonds, angles 71 to 107°]. O1, O2, O5, O7, O8, O10, O12, O13, O16, O18, O19, O21, O22, O23, O24, O25, O26, O27, O28, O29 and O30 have 2 W at 1.80 to 2.01 Å (166 to 180° apart). O3, O4, O9, O11, O15 and O20 have 2 W (1 at 1.74 to 1.79 and 1 at 2.01 to 2.15 Å) (169 to 178° apart). O6 has 2 W at 1.79 and 2.12 Å (115° apart). O14 has 3 W (1 at 1.88, 1 at 2.11 and 1 at 2.28 Å). O17 has 3 W (1 at 1.94, 1 at 2.03 and 1 at 2.23 Å). The shortest W–W distance is 3.30 Å.", "DFT ends in this structure both from the starting structure and from a learned potential's guess.", "Formation energy: −2.309 eV per atom, from bcc W (space group Im-3m) and O₂ molecules.", "Cohesive energy: 6.46 eV per atom, from free atoms. The elements' own are W 7.97, O 2.84. The calculated values leave out spin–orbit coupling, which lowers the cohesive energy of this crystal by 0.10 eV per atom, to 6.36. That estimate combines the change in its formation energy with those in the elements' own cohesive energies.", "Magnetism: no moments. No lower state came from starting with parallel or opposed spins.", "Band gap (r²SCAN): none, so it is a metal. Its Fermi level lies about 0.6 eV above a gap of about 1.2 eV, with 4 electrons between them for every 78 atoms. The density of states at the Fermi level, averaged over about 0.1 eV, is 0.10 per eV per atom.", "In r²SCAN it is a metal with spin–orbit coupling and without it. The coupling hardly changes the density of states at the Fermi level.", "In r²SCAN the coupling raises the formation energy by 0.013 eV per atom, to −2.296."]}, "run_times": {"this_calculation": ["The learned potential PET-MAD, first guess at the structure, which DFT may not use (78 atoms): 38 s on 4 vCPUs (AMD EPYC).", "r²SCAN single point, 4 runs: from 4 s (78 atoms, 10 k-points, spin-polarised) to 6 s (78 atoms, 108 k-points) on one H100 GPU, summing to 18 s.", "r²SCAN single point, 17 runs (78 atoms, light settings): from 27 s (16 k-points) to 6.0 min (16 k-points, spin-polarised) on 4 vCPUs, summing to 37 min.", "r²SCAN single point, 6 runs (spin-polarised, light settings): from 21 s (78 atoms, 16 k-points) to 2.2 min (156 atoms, 8 k-points) on 16 vCPUs, summing to 7.5 min.", "r²SCAN relaxation, 2 runs (78 atoms): 5 s (21 k-points, 9 steps) and 9 s (42 k-points, 15 steps) on one H100 GPU.", "r²SCAN single point with band energies (78 atoms, 48 k-points, bands at 98 k-points): 2.3 min on 16 vCPUs (Intel Xeon).", "r²SCAN single point with density of states (78 atoms, 24 k-points, 192-point k-mesh for the density of states): 59 s on 16 vCPUs (AMD EPYC).", "r²SCAN+SOC single point with density of states (78 atoms, 24 k-points, 192-point k-mesh for the density of states): 10 s on one H100 GPU.", "Together these used 5.4 vCPU-hours and 41 s of an H100."]}}